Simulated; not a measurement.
{"formula": "SrMgAgAu2", "space_group": "I-4m2", "property": "optical response and colour of a metal", "method": {"name": "r²SCAN", "program": "dft", "known_error": "In our tests on 21 metals, its reflectance near 633 nm missed the measured one by 4 percentage points in the median, but by 19 to 28 in copper, TiN and AuAl₂, and in an earlier test by 38 in VN."}, "notes": ["The spectrum is that of independent particles, without local fields or spin–orbit coupling. The free electrons' damping isn't calculated, but taken as 0.1 eV. The transitions between bands are smeared by 0.1 eV, and their lifetimes, which would smooth peaks and dips, are left out.", "A reflectance is a flat surface's at normal incidence, and the colour is that of its mirror reflection in daylight. They and ε are means over polarisations. The film is free-standing and has that mean ε, and the sunlight is AM1.5G. The sphere is far smaller than the wavelength, and a value for a range is a mean over photon energy. The dip is the lowest clear local minimum from 390 to 750 nm, and its place is only rough.", "r²SCAN puts the filled d bands of Ag and Au too high, so any transitions from them begin too low, in a true metal by some tenths of an eV.", "The lowest plasmon is taken as the first energy at which ε₁ rises through zero with an ε₂ under 2, or under 5 if that zero is sharp. The strongest peak of energy loss can lie far higher."], "values": {"unscreened_plasma_energy_of_free_electrons_eV": 5.34, "least_unscreened_plasma_energy_over_polarisations_eV": 5.02, "polarisation_of_plasmon_and_onset": "along c", "lowest_plasmon_eV": 7.47, "interband_onset_eV": null, "reflectance_percent": {"450 nm": 65, "550 nm": 70, "633 nm": 64, "650 nm": 66}, "permittivity_at_633_nm": {"ε1": -8.7, "ε2": 9.3}, "dip_in_reflectance": {"wavelength_nm": 610, "reflectance_percent": 63}, "interband_ε2": {"0.5 eV": 84, "0.75 eV": 57, "1 eV": 25, "1.25 eV": 14, "1.5 eV": 11, "2 eV": 9.1, "3 eV": 4.1, "5 eV": 4.1}, "plasmonic_quality_−ε1/ε2_at_633_nm": 0.94, "colour_CIELAB": {"L*": 86, "a*": -6, "b*": 3, "C*": 7}, "sunlight_absorbed_by_an_opaque_piece_percent": 28, "daylight_through_a_10_nm_film_percent": 37, "width_of_hyperbolic_range_eV": 0.0, "absorption_of_a_small_sphere_in_water_um2_per_um3": {"400 to 700 nm": 34, "700 to 1350 nm": 5.5}, "mean_interband_ε2_from_800_to_2500_nm": 36}, "structure": {"cell": {"a": 4.197, "c": 13.032}, "sites": [["Sr", "2a", 0, 0, 0], ["Mg", "2c", 0, 0.5, 0.25], ["Ag", "2d", 0, 0.5, 0.75], ["Au", "4e", 0, 0, 0.3931]], "relaxed_in": "r²SCAN", "starting_structure": "a calculated one from the Alexandria database"}, "ground_state": {"method": "r²SCAN", "program": "dft", "energy_above_hull_meV_per_atom": 25, "magnetic_order": "none"}, "notes_on_the_results": {"notes": ["The free electrons' plasma energy is 5.34 eV (5.0 across c and 5.9 along c). The plasmon is given for light polarised along c, where the crystal conducts best. With the transitions between bands, the lowest plasmon lies at 7.47 eV, where that polarisation's ε₁ rises through zero and ε₂, with the free electrons' part, is 1.4. By axis, the lowest plasmons are: 7.71 eV (a zero at 3.98 eV is too damped) across c and 7.47 eV along c.", "Up to 8 eV, the mean ε₂ of the transitions between bands has a local peak of 4.4 at 5.4 eV. For light polarised along c, the ε₂ of the transitions between bands is already over 1 at 0.3 eV, the lowest energy that is looked at, so no onset is given. A clear window, in which it stays under 1 just above the plasmon, is looked for only where the plasmon lies under 5 eV.", "At 633 nm, by axis, ε is −3.9 + 11i across c and −18 + 6.1i along c. Depending on the polarisation, it reflects 52% across c and 87% along c, a contrast of 35 points.", "Between 0.5 and 5 eV, a small sphere of it in water absorbs with its most prominent peak at 3.28 eV, where its cross-section for each volume is 92 μm² per μm³ and ε is −3.1 + 3.0i for the polarisation that absorbs most. The sphere's plasmon needs ε₁ near −3.5 and a small ε₂.", "From 3.99 eV to 5.48 eV, ε₁ is negative for one polarisation and positive for another, and that is the widest of several such stretches. But to count as hyperbolic it has to be larger in size than ε₂ in both, and no such range is 0.05 eV wide. Within that stretch it comes nearest at 4.15 eV, where ε is 0.77 + 4.0i across c and −0.70 + 3.7i along c."]}, "run_times": {"this_property": ["r²SCAN single point with independent-particle optics (5 atoms, 512 k-points, 78 bands, k·p interpolation between the k-points): 50 s on 4 vCPUs (AMD EPYC)."]}}